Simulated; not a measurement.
{"fragment": "NH2NH", "formula": "H3N2", "covered_by": "Br*, 7 in the cell, or 6.2 a nm²", "face": "Mo(110)", "about": "Part of a network of reactions for the thermal atomic layer deposition of Mo on itself. The slab was cut from the crystal at rev-vdW-DF2's lattice (a = 3.149 Å), and is 6.7 Å thick, with its lowest 50% of atoms held. In rev-vdW-DF2's tests of this slab with Cl, CO and an adatom, a finer k-mesh than the energies' moved an energy of adsorption by up to 0.03 eV (1.5%), a wider cell (where the site was the same) by 0.02 eV (0.8%), and more held layers by 0.02 eV (0.9%), where the percentages are of those energies' mean size. ", "method": "Plane-wave PAW DFT in our DFT code. rev-vdW-DF2 made the structures and vibrations, from starts that learned potentials proposed, and r²SCAN+rVV10, optB88-vdW and RPBE are single points on those structures. optB88-vdW is close kin to rev-vdW-DF2, so their agreement shows little. RPBE has no dispersion, so it binds large fragments too weakly, to the slab and to each other. A star marks what is adsorbed. Energies are electronic, with no zero-point energy unless they say so. PET-MAD ran with D3 dispersion. The slab is Mo64, with its lowest 32 atoms held, in a cell of 1.12 nm² by 22.5 Å, with a dipole correction. Its k-mesh is 2×2 shifted for structures and 3×3 for energies, which are extrapolated from a Gaussian smearing of 0.2 eV. Each energy had a search for lower electronic states. rev-vdW-DF2's also tested for a magnet, and the other methods have spin only where it found one. In a bond or a structure the slab's atoms are marked (s) and the layer's (l), and z is from the slab's highest atom under the layer alone. Atoms count as bonded within 1.22 times the sum of their covalent radii plus 0.1 Å, and hollows of different stacking aren't told apart. Wavenumbers are with the slab held still, so by the reduced mass the stretch of a bond to one of its atoms is too low, by up to about half where that atom is much the lighter. The layer is held still too, so the stretch of a heavy atom's bond to one of its light atoms can be several times too low. The layer's copies are spectators, and whatever the equation names is added to them. Every structure has that same count, which stay whole on the slab but are arranged anew, and its energy is taken against the layer alone, as its own search arranged it, which needn't be the lowest way. What is added can squeeze the spectators into the rest of a small cell, which can cost more than on a wide face at this coverage. Only a metal atom that is added, bare or in a complex, may bond to spectators, and not if one of its ligands is their like. Any other bond to one counts as another species, and so as another step. Whether such a layer would form, or last at a process's temperature, isn't tested here.", "the_layer_alone_in_rev-vdW-DF2": {"copies_by_their_bonds": {"Br to 3 Mo": 6, "Br to 4 Mo": 1}}, "known_errors": ["Against 9 binding energies of H, O and small molecules on Ru, Rh and Ir, derived from measurements, the mean absolute error was 0.33 eV (29% of the mean size) in rev-vdW-DF2, 0.49 (43%) in r²SCAN+rVV10, 0.33 (29%) in optB88-vdW and 0.29 (25%) in RPBE. In rev-vdW-DF2, all of them were too strong. RPBE's error is mostly that of NH₃ and two alkanes, which it binds too weakly or not at all. In rev-vdW-DF2, 7 differences between them of over 0.2 eV (0.61 on average) were 25% off, and 100% had the right sign. So rev-vdW-DF2 missed our pass mark (0.2 eV and 25%, with differences under 50% off and 85% right in sign). Trends between faces are barely tested. No measured case had a halogen, a precursor or a large ligand, or was on Mo or a compound.", "That check is of clean faces. Among spectators only two values were checked, water's binding among O on Ru and CO's barrier to burning among O on Rh (with 0.44 of a layer, against the measured 0.5), and the mean absolute error was 0.18 eV (20% of the mean size) in rev-vdW-DF2, 0.33 (37%) in r²SCAN+rVV10, 0.18 (21%) in optB88-vdW and 0.27 (30%) in RPBE. These are too few for a pass.", "A lower arrangement may exist. A fragment that is no step's reactant has seldom had such a start.", "Of 161 random states and tops on covered faces, a search twice as long from another seed found one lower by over 0.1 eV for 29 (18%), by 1.12 eV at most, and only a higher one for 25. It found one for 1 of the 2 that had none.", "In 14 random cases with no spin in the narrower cells, VASP's r²SCAN+rVV10 gave the saddles' heights over their two ends within 0.008 eV of this program's on average (1.0% of their mean size), and 0.04 eV at worst."], "search": "The learned potential PET-MAD relaxed 56 starts, and then 32 changes to the lowest. Another learned potential relaxed the lowest again. DFT relaxed 3 of the proposed structures.", "reaction": "2 NH3(g) → NH2NH* + 1.5 H2(g)", "its_energy_eV": {"covered": {"rev-vdW-DF2": 0.01, "r²SCAN+rVV10": 0.09, "optB88-vdW": -0.06, "RPBE": 1.1, "range": "1.16 eV, 368% of their mean size (0.15 eV without RPBE)", "signs": "differ"}, "clean": {"rev-vdW-DF2": -0.38, "r²SCAN+rVV10": -0.35, "optB88-vdW": -0.4, "RPBE": 0.56}}, "rise_from_the_clean_face_eV": {"rev-vdW-DF2": 0.39, "r²SCAN+rVV10": 0.44, "optB88-vdW": 0.34, "RPBE": 0.54, "range": "0.20 eV, 47% of their mean size (0.10 eV without RPBE)", "signs": "agree"}, "in_rev-vdW-DF2": {"bonded": "N to 2 Mo; N to 1 Mo", "bonded_on_the_clean_face": "N to 2 Mo; N to 1 Mo", "bonds_to_the_slab_Å": {"N1–Mo(s)": [2.13, 2.21], "N3–Mo(s)": [2.29]}, "own_bonds_Å": {"N1–H2": 1.03, "N1–N3": 1.45, "N3–H4": 1.03, "N3–H5": 1.03}, "bader_charge_e": -0.46, "bader_charges_e": {"N1": -0.82, "H2": 0.36, "N3": -0.73, "H4": 0.37, "H5": 0.37}, "work_function_eV": {"the_layer_alone": 4.38, "with_it": 4.09}, "wavenumbers_cm-1": "189 223 361 384 487 590 723 913 1056 1197 1305 1547 3241 3289 3328", "to_the_nearest_spectators_Å": ["H2–Br(l) 2.92", "H4–Br(l) 2.99", "H5–Br(l) 3.22"], "structure_Å": "N1 0.00 0.00 1.57; H2 -0.03 0.65 2.37; N3 -0.15 -1.37 2.00; H4 -1.02 -1.50 2.55; H5 0.65 -1.69 2.56; Mo(s) -1.17 0.30 -0.19; Mo(s) 1.55 0.22 0.02; Mo(s) -0.21 -2.33 -0.08; Br(l) -0.37 3.53 2.04; Br(l) -3.97 -1.62 2.03; Br(l) 3.52 -3.06 2.04"}, "run_times": ["a search for a fragment's layers with the learned potential PET-MAD (78 atoms): 1,186 s on 16 vCPUs (AMD EPYC).", "anneals by molecular dynamics, and relaxations with a learned potential, and not DFT (71 atoms): 87 s on one shared H100.", "relaxations with a learned potential, and not DFT, 2 runs (71 to 76 atoms): 1 to 2 s each on one shared H100.", "rev-vdW-DF2 relaxation of a slab in our DFT code, 8 runs (71 to 76 atoms): 37 to 141 s each on 16 vCPUs (AMD EPYC).", "rev-vdW-DF2 single point on a slab in our DFT code, with a search for lower electronic states, 3 runs (71 to 76 atoms): 21 to 368 s each on 16 vCPUs (AMD EPYC).", "a search for a fragment's poses with the learned potential PET-MAD (69 atoms): 88 s on 16 vCPUs (AMD EPYC).", "a search for a fragment's poses among spectators with the learned potential PET-MAD (76 atoms): 273 s on 16 vCPUs (AMD EPYC).", "r²SCAN+rVV10 single point on a slab in our DFT code, with a search for lower electronic states, 2 runs (71 to 76 atoms): 138 to 160 s each on 16 vCPUs (AMD EPYC).", "optB88-vdW single point on a slab in our DFT code, with a search for lower electronic states, 2 runs (71 to 76 atoms): 43 to 73 s each on 16 vCPUs (AMD EPYC).", "RPBE single point on a slab in our DFT code, with a search for lower electronic states, 2 runs (71 to 76 atoms): 32 to 50 s each on 16 vCPUs (AMD EPYC).", "rev-vdW-DF2 force constants of an adsorbate by finite differences in our DFT code (76 atoms): 592 s on 16 vCPUs (AMD EPYC)."]}